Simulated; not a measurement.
{"formula": "In2GaSn3", "space_group": "C2/m", "property": "Bader charges", "method": {"name": "r²SCAN, with Bader's analysis of the density", "program": "our DFT code", "known_error": "In our tests on over 100 crystals, our DFT code's and VASP's mean charges of an element differed by 0.01 e in the median, and by about 0.3 e at most, in perchlorates, where our DFT code's match a calculation with all the electrons."}, "notes": ["Sites are numbered by element in the order of the structure's list, and are given only where an element's atoms differ by 0.05 e or more.", "A Bader charge is not an oxidation state: in a salt it's usually smaller, and in an alloy it also counts how the atoms share the space.", "Our own script averages the atoms' charges, and gives any maximum of the density on a bond between two like atoms of a non-metal or metalloid to those atoms.", "Electrons between the atoms, as in an electride, count as an atom's unless the density has a maximum there.", "The values leave out spin–orbit coupling.", "The remaining notes are on the crystal's structure and ground state.", "r²SCAN puts grey tin, the reference for Sn, about 0.1 eV per atom too far below white tin, the metal (against the real difference in Mehl et al., arXiv:2010.07168). So a metal's formation energy can be about 0.1 eV too high for each Sn atom, as our fit to measured intermetallics also finds, with a wide scatter. That changes its energy above the hull only where elemental Sn is a competing phase."], "structure": {"cell": {"a": 7.278, "b": 12.527, "c": 7.398, "beta": 108.94}, "sites": [["In", "2a", 0, 0, 0], ["In", "2d", 0, 0.5, 0.5], ["In", "4g", 0, 0.3436, 0], ["Ga", "4h", 0, 0.1699, 0.5], ["Sn", "4i", 0.2202, 0, 0.7206], ["Sn", "8j", 0.2465, 0.1762, 0.2693]], "relaxed_in": "r²SCAN", "starting_structure": "a calculated one from the Alexandria database"}, "values": {"mean_charges_e": {"In": 0.14, "Ga": -0.13, "Sn": -0.05}, "charges_of_unlike_sites_e": {"In1": 0.16, "In2": 0.1, "In3": 0.16}, "mean_basin_volumes_Å3": {"In": 26.2, "Ga": 20.7, "Sn": 28.8}}, "ground_state": {"method": "r²SCAN", "program": "our DFT code", "energy_above_hull_meV_per_atom": 110, "magnetic_order": "none"}, "run_times": {"this_property": ["Our DFT code, r²SCAN single point with Bader charges (12 atoms, 288 k-points): 9 s on 16 vCPUs (AMD EPYC)."]}}